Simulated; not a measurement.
{"material": "amorphous Ga₀.₆Al₀.₄O₁.₅ on monolayer MoS₂", "family": "amorphous insulators on monolayer channels", "design": {"channel": "MoS2", "host": "Ga", "guest": "Al", "share": 0.4, "nitrogen": 0}, "what": "one periodic stack of amorphous Ga₀.₆Al₀.₄O₁.₅ and monolayer MoS₂, with two interfaces", "formula": "Al22Ga32Mo12H8O85S24", "method": "A stack is periodic, with one perfect trigonal prismatic sheet of 12 formula units between the two faces of a film of the insulator. The film was melted and quenched alone by the learned potential PET-MAD, with every mass set to 25 u, and four hydrogens on each face, which extra anions balance (two H₂O in an oxide). Restraints kept it within 21 Å, the anions apart, and each hydrogen on an anion near its face. That potential, with D3's dispersion, laid the sheet on the film and set the stack's height. Then r²SCAN+rVV10 relaxed its atoms for up to about eight steps at Γ, and r²SCAN at one other k-point lined up the sheet and the film's middle by the potentials at their atoms. The insulator's edges are medians over 6 cells of the glass alone, which PET-MAD quenched and r²SCAN relaxed. They are from PBE0 with 1/ε∞ of exact exchange, in one snapshot of PET-MAD's zero-point and 300 K vibrations. The sheet is cut from the 2H crystal, as r²SCAN+rVV10 relaxes that. Its edges are the free sheet's in HSE06, each moved as spin–orbit coupling moves r²SCAN's. The code is our DFT code, but for the crystal, the spin–orbit shifts and the glass's ε∞, which are VASP's.", "check_against_measurements": {"summary": "This method failed its check, against 20 barriers for holes by photoemission on MoS₂ and WS₂ of one or more layers. A change of insulator was 1.31 eV off (root mean square), where 0.5 was allowed and predicting no change gives 1.28. The values were 1.0 eV off, and the worst, one each of TiO₂ and ZnO, 2.5 eV. Three changes of channel on silica were 0.95 eV off, against 0.57. Six conduction edges by internal photoemission were from 0.4 eV too low to 1.4 eV too high. These figures are from before hydrogen was tethered to the anions in the melt. The channel's gap, which the barrier for electrons subtracts, is unchecked, as are the density, the permittivity and the bonds.", "properties": {}}, "caveats": ["The barriers rest on the dipoles of the film's faces, which the potential and the assumed amount of hydrogen set, and the standard errors leave that out. The potential feels no long-range field, and nothing keeps a film unpolarised. So a stack's barriers are for the film's middle, between faces whose own can differ by 2 eV. An insulator that is grown on a sheet may meet it quite differently, and its screening of the sheet's gap isn't included.", "A stack has a gap if r²SCAN gives it over 0.3 eV at its one k-point. The others are averaged in, and the mean is unsound if they are the majority.", "By our own rule, a cell is partly crystallised if its cations' strongest Bragg peak is over half a perfect crystal's. Glassy ones have 0.15 to 0.4 of it, and some lie between.", "The hybrid's gaps of these glasses can miss those of real films by about 2 eV either way. Silica's is 9.9 eV against a measured 8.9 (Afanas'ev and Stesmans, 2000).", "The quick quench leaves defects in some films, such as molecules of water, or silicon with under four anions."], "this_stack": {"electron_barrier_ev": 0.989, "hole_barrier_ev": 2.306, "r2scan_gap_at_one_k_point_ev": 2.089}, "mean_of_all_stacks": {"electron_barrier_ev": 0.703, "hole_barrier_ev": 2.592, "percent_with_a_gap": 100.0}, "partly_crystallised": false, "strongest_bragg_peak_of_the_cations": 0.172, "closest_pair_across_without_hydrogen": {"atoms": "S–O", "angstrom": 2.83}, "hydrogens_on_no_anion": 0, "oxygens_with_two_or_more_hydrogens": 0, "quench_ps": 15.0, "structure_from_learned_potential": {"lattice_angstrom": [[11.0, 0.0, 0.0], [-5.5, 9.526, 0.0], [0.0, 0.0, 25.721]], "sites_fractional": [["Mo", 0.1626, 0.67, 0.0533], ["S", 0.8282, 0.3368, 0.9922], ["S", 0.8277, 0.3367, 0.1132], ["Mo", 0.329, 0.0045, 0.0525], ["S", 0.9974, 0.6702, 0.9931], ["S", 0.9947, 0.6711, 0.1132], ["Mo", 0.1621, 0.1714, 0.0523], ["S", 0.8288, 0.8377, 0.9915], ["S", 0.8289, 0.8405, 0.1115], ["Mo", 0.3277, 0.5034, 0.053], ["S", 0.9956, 0.1718, 0.9916], ["S", 0.9948, 0.1706, 0.1129], ["Mo", 0.4953, 0.8378, 0.0527], ["S", 0.1616, 0.5036, 0.9925], ["S", 0.1611, 0.5028, 0.1136], ["Mo", 0.4926, 0.3351, 0.0524], ["S", 0.1625, 0.0043, 0.9919], ["S", 0.162, 0.0044, 0.1129], ["Mo", 0.6616, 0.6712, 0.0525], ["S", 0.3278, 0.3386, 0.9921], ["S", 0.3286, 0.3377, 0.1132], ["Mo", 0.8289, 0.0054, 0.0517], ["S", 0.4941, 0.6703, 0.9923], ["S", 0.4957, 0.6711, 0.1134], ["Mo", 0.6613, 0.1705, 0.0525], ["S", 0.3276, 0.8366, 0.9926], ["S", 0.3292, 0.8388, 0.1134], ["Mo", 0.8282, 0.5028, 0.0529], ["S", 0.4948, 0.1699, 0.9918], ["S", 0.495, 0.1708, 0.113], ["Mo", 0.9955, 0.8379, 0.0523], ["S", 0.6593, 0.5018, 0.9933], ["S", 0.66, 0.5025, 0.1124], ["Mo", 0.9948, 0.3368, 0.0527], ["S", 0.6615, 0.0042, 0.992], ["S", 0.6628, 0.005, 0.1128], ["Ga", 0.1384, 0.3438, 0.3454], ["Ga", 0.4912, 0.6226, 0.8037], ["Ga", 0.8798, 0.608, 0.7378], ["O", 0.2988, 0.9852, 0.2736], ["O", 0.7549, 0.6439, 0.3037], ["Ga", 0.7615, 0.9433, 0.824], ["Ga", 0.5271, 0.3718, 0.5678], ["O", 0.0716, 0.5971, 0.5459], ["O", 0.1482, 0.7389, 0.6419], ["Ga", 0.0207, 0.5026, 0.3886], ["Al", 0.4561, 0.526, 0.3952], ["O", 0.1449, 0.0921, 0.8105], ["O", 0.4408, 0.0795, 0.3705], ["O", 0.912, 0.0768, 0.4373], ["Ga", 0.529, 0.0518, 0.653], ["Ga", 0.1822, 0.5181, 0.5729], ["O", 0.6372, 0.7582, 0.8481], ["O", 0.6657, 0.4119, 0.5231], ["O", 0.1083, 0.6688, 0.4307], ["O", 0.4064, 0.7984, 0.2981], ["O", 0.006, 0.3768, 0.4484], ["O", 0.5608, 0.721, 0.7375], ["O", 0.7106, 0.1767, 0.4166], ["O", 0.8203, 0.5085, 0.6317], ["Ga", 0.2115, 0.2751, 0.8384], ["Ga", 0.7566, 0.1104, 0.7224], ["Ga", 0.1806, 0.0824, 0.2867], ["O", 0.9786, 0.7555, 0.483], ["Ga", 0.0355, 0.1319, 0.666], ["O", 0.1799, 0.2081, 0.7157], ["Al", 0.4855, 0.2695, 0.3576], ["O", 0.8895, 0.8758, 0.8339], ["O", 0.6244, 0.2565, 0.8297], ["O", 0.6782, 0.2116, 0.68], ["Al", 0.7691, 0.6871, 0.8406], ["O", 0.1717, 0.5379, 0.3498], ["Ga", 0.8958, 0.8228, 0.3127], ["O", 0.8381, 0.6347, 0.8964], ["Ga", 0.593, 0.9883, 0.5286], ["Ga", 0.2935, 0.0767, 0.7868], ["O", 0.6298, 0.0371, 0.313], ["O", 0.5261, 0.3152, 0.6341], ["O", 0.2077, 0.8946, 0.5274], ["Al", 0.0208, 0.8713, 0.5344], ["O", 0.3623, 0.2799, 0.871], ["O", 0.4881, 0.6803, 0.361], ["O", 0.1853, 0.4785, 0.7142], ["Al", 0.2033, 0.6238, 0.6743], ["Ga", 0.4714, 0.5779, 0.6375], ["O", 0.7982, 0.9181, 0.339], ["O", 0.76, 0.1009, 0.852], ["O", 0.2947, 0.454, 0.2963], ["O", 0.5364, 0.4538, 0.357], ["O", 0.3791, 0.9959, 0.8212], ["Ga", 0.1887, 0.4232, 0.4698], ["O", 0.7575, 0.5779, 0.4166], ["O", 0.0676, 0.0529, 0.5229], ["O", 0.6613, 0.7066, 0.6439], ["Al", 0.7331, 0.5125, 0.3504], ["Al", 0.9914, 0.6096, 0.6087], ["Al", 0.1189, 0.7193, 0.4965], ["O", 0.6215, 0.7638, 0.2554], ["O", 0.1655, 0.3364, 0.5347], ["O", 0.0861, 0.1517, 0.341], ["Al", 0.3711, 0.3645, 0.2656], ["O", 0.3316, 0.6205, 0.6223], ["O", 0.4238, 0.2329, 0.7494], ["Ga", 0.3132, 0.805, 0.844], ["O", 0.1413, 0.7022, 0.8695], ["O", 0.8738, 0.7733, 0.7265], ["O", 0.6667, 0.3266, 0.3339], ["O", 0.3623, 0.1998, 0.5418], ["O", 0.1555, 0.9272, 0.7449], ["Ga", 0.8252, 0.7967, 0.6077], ["O", 0.3928, 0.7296, 0.8014], ["O", 0.2928, 0.5923, 0.5054], ["Al", 0.5739, 0.0678, 0.8334], ["O", 0.225, 0.2192, 0.2322], ["O", 0.4803, 0.0367, 0.4858], ["O", 0.4887, 0.9237, 0.8835], ["Ga", 0.4803, 0.6379, 0.5162], ["O", 0.0607, 0.4832, 0.6296], ["Al", 0.4855, 0.8352, 0.7414], ["Al", 0.691, 0.3753, 0.6669], ["O", 0.0271, 0.9219, 0.2658], ["O", 0.2674, 0.4047, 0.4075], ["Ga", 0.9955, 0.9299, 0.7737], ["O", 0.3251, 0.7875, 0.7094], ["O", 0.7882, 0.1152, 0.5139], ["O", 0.5004, 0.0285, 0.5805], ["O", 0.703, 0.448, 0.7295], ["Ga", 0.6264, 0.4607, 0.4627], ["O", 0.9673, 0.7642, 0.5907], ["Ga", 0.9884, 0.3838, 0.7085], ["O", 0.0111, 0.5624, 0.7193], ["Al", 0.2736, 0.3925, 0.7302], ["Ga", 0.6128, 0.8507, 0.3191], ["O", 0.9394, 0.3063, 0.3503], ["O", 0.5206, 0.4694, 0.2331], ["O", 0.355, 0.2304, 0.3101], ["O", 0.9234, 0.2092, 0.6748], ["O", 0.0626, 0.2861, 0.8554], ["O", 0.4057, 0.4324, 0.6835], ["O", 0.6017, 0.9461, 0.6817], ["O", 0.8302, 0.9833, 0.7527], ["O", 0.6099, 0.5358, 0.8147], ["O", 0.1908, 0.1794, 0.6212], ["Al", 0.2013, 0.2022, 0.5545], ["O", 0.5989, 0.0002, 0.7739], ["Al", 0.9496, 0.0183, 0.3793], ["Al", 0.9097, 0.2751, 0.8346], ["O", 0.8038, 0.6856, 0.1991], ["O", 0.9228, 0.5764, 0.3554], ["Ga", 0.3515, 0.2287, 0.6755], ["O", 0.3582, 0.0514, 0.6647], ["O", 0.884, 0.4092, 0.8597], ["O", 0.5175, 0.2843, 0.4285], ["O", 0.3319, 0.4347, 0.7944], ["O", 0.8787, 0.2708, 0.7654], ["Ga", 0.7483, 0.2144, 0.3429], ["O", 0.583, 0.8262, 0.5151], ["Al", 0.3344, 0.6251, 0.3214], ["Ga", 0.9544, 0.7083, 0.4142], ["O", 0.5142, 0.5479, 0.4604], ["O", 0.984, 0.8729, 0.3794], ["Ga", 0.2244, 0.8772, 0.6897], ["Al", 0.6682, 0.6252, 0.2428], ["Al", 0.3727, 0.0414, 0.5387], ["Ga", 0.8796, 0.0097, 0.5084], ["O", 0.8899, 0.9513, 0.6515], ["Ga", 0.7405, 0.824, 0.705], ["Ga", 0.5786, 0.3697, 0.7855], ["O", 0.8309, 0.8451, 0.5376], ["Al", 0.859, 0.2049, 0.4519], ["Al", 0.9631, 0.5914, 0.8594], ["O", 0.4819, 0.5171, 0.5686], ["Ga", 0.4324, 0.9738, 0.3137], ["O", 0.8963, 0.6455, 0.8074], ["Al", 0.5358, 0.1353, 0.4303], ["H", 0.1692, 0.2121, 0.2023], ["H", 0.2404, 0.8989, 0.255], ["H", 0.8921, 0.7674, 0.2077], ["H", 0.5782, 0.7847, 0.2268], ["H", 0.5383, 0.8754, 0.8932], ["H", 0.3336, 0.2033, 0.8951], ["H", 0.7228, 0.3233, 0.8443], ["H", 0.7781, 0.5755, 0.9238]]}, "structure_after_r2scan": {"lattice_angstrom": [[11.0, 0.0, 0.0], [-5.5, 9.526, 0.0], [0.0, 0.0, 25.721]], "sites_fractional": [["Mo", 0.158, 0.681, 0.0534], ["S", 0.8239, 0.3482, 0.992], ["S", 0.8239, 0.3477, 0.1135], ["Mo", 0.3238, 0.0141, 0.0527], ["S", 0.9933, 0.681, 0.9929], ["S", 0.991, 0.6816, 0.1136], ["Mo", 0.1568, 0.1812, 0.0523], ["S", 0.824, 0.8478, 0.9911], ["S", 0.8241, 0.8504, 0.1122], ["Mo", 0.3238, 0.5146, 0.0529], ["S", 0.991, 0.1823, 0.9912], ["S", 0.9904, 0.1809, 0.1132], ["Mo", 0.4908, 0.8484, 0.0528], ["S", 0.1576, 0.515, 0.992], ["S", 0.1572, 0.5136, 0.1138], ["Mo", 0.4887, 0.3461, 0.0526], ["S", 0.1574, 0.0144, 0.9916], ["S", 0.1567, 0.0143, 0.1132], ["Mo", 0.6575, 0.682, 0.0525], ["S", 0.3229, 0.3482, 0.9918], ["S", 0.3232, 0.3474, 0.1133], ["Mo", 0.8244, 0.0154, 0.0518], ["S", 0.4901, 0.6817, 0.992], ["S", 0.4915, 0.6819, 0.1137], ["Mo", 0.657, 0.1815, 0.0527], ["S", 0.3231, 0.8468, 0.9923], ["S", 0.3247, 0.8485, 0.114], ["Mo", 0.8242, 0.5146, 0.0531], ["S", 0.4897, 0.1801, 0.9916], ["S", 0.4901, 0.1808, 0.1135], ["Mo", 0.9904, 0.8477, 0.0524], ["S", 0.655, 0.5128, 0.993], ["S", 0.6554, 0.5131, 0.1127], ["Mo", 0.9907, 0.348, 0.0526], ["S", 0.657, 0.015, 0.9918], ["S", 0.6583, 0.0152, 0.1132], ["Ga", 0.1404, 0.3423, 0.3454], ["Ga", 0.491, 0.6208, 0.8036], ["Ga", 0.8789, 0.6051, 0.7379], ["O", 0.3025, 0.9855, 0.2732], ["O", 0.756, 0.6409, 0.304], ["Ga", 0.7635, 0.9415, 0.8249], ["Ga", 0.5286, 0.369, 0.5683], ["O", 0.0721, 0.5945, 0.5454], ["O", 0.1486, 0.7354, 0.6415], ["Ga", 0.023, 0.5014, 0.3883], ["Al", 0.4578, 0.5239, 0.395], ["O", 0.1449, 0.0871, 0.8105], ["O", 0.4431, 0.0763, 0.3704], ["O", 0.9128, 0.0742, 0.4374], ["Ga", 0.5295, 0.0492, 0.6536], ["Ga", 0.1823, 0.5155, 0.5724], ["O", 0.6376, 0.7565, 0.8481], ["O", 0.6658, 0.4077, 0.5232], ["O", 0.1095, 0.6662, 0.4309], ["O", 0.4087, 0.7967, 0.2979], ["O", 0.0081, 0.3739, 0.4478], ["O", 0.5599, 0.7182, 0.7374], ["O", 0.7124, 0.1747, 0.4164], ["O", 0.8191, 0.5045, 0.631], ["Ga", 0.213, 0.2708, 0.8374], ["Ga", 0.7563, 0.1075, 0.7232], ["Ga", 0.1814, 0.081, 0.288], ["O", 0.9809, 0.7553, 0.4828], ["Ga", 0.0357, 0.1295, 0.6659], ["O", 0.1789, 0.2053, 0.7161], ["Al", 0.4876, 0.267, 0.3578], ["O", 0.89, 0.8723, 0.8342], ["O", 0.6244, 0.2542, 0.83], ["O", 0.6781, 0.2091, 0.6806], ["Al", 0.7687, 0.6839, 0.8406], ["O", 0.1747, 0.5369, 0.3502], ["Ga", 0.8964, 0.8196, 0.3127], ["O", 0.8349, 0.6275, 0.896], ["Ga", 0.5948, 0.9867, 0.5294], ["Ga", 0.294, 0.0731, 0.7861], ["O", 0.6319, 0.0351, 0.3133], ["O", 0.5264, 0.3122, 0.6345], ["O", 0.2091, 0.8925, 0.5279], ["Al", 0.022, 0.8693, 0.5349], ["O", 0.3665, 0.2768, 0.8685], ["O", 0.49, 0.6779, 0.3604], ["O", 0.1846, 0.4757, 0.7142], ["Al", 0.203, 0.6197, 0.6737], ["Ga", 0.4722, 0.5759, 0.6374], ["O", 0.799, 0.9154, 0.3389], ["O", 0.7601, 0.0983, 0.8518], ["O", 0.2968, 0.4516, 0.2965], ["O", 0.5394, 0.4516, 0.3577], ["O", 0.3788, 0.9941, 0.822], ["Ga", 0.1904, 0.4206, 0.4697], ["O", 0.7606, 0.5711, 0.4172], ["O", 0.0686, 0.051, 0.523], ["O", 0.6616, 0.7042, 0.6441], ["Al", 0.7355, 0.5098, 0.3505], ["Al", 0.9912, 0.6057, 0.6086], ["Al", 0.121, 0.7185, 0.4966], ["O", 0.6251, 0.7624, 0.255], ["O", 0.166, 0.3343, 0.5348], ["O", 0.0877, 0.1493, 0.3413], ["Al", 0.3731, 0.3617, 0.2658], ["O", 0.3323, 0.6176, 0.6219], ["O", 0.4237, 0.2299, 0.749], ["Ga", 0.3143, 0.8041, 0.8445], ["O", 0.142, 0.7015, 0.8701], ["O", 0.8728, 0.7711, 0.727], ["O", 0.6689, 0.3243, 0.334], ["O", 0.3636, 0.1973, 0.542], ["O", 0.1559, 0.9228, 0.7447], ["Ga", 0.8262, 0.7937, 0.6084], ["O", 0.3933, 0.7279, 0.8018], ["O", 0.2948, 0.5896, 0.5049], ["Al", 0.5741, 0.0656, 0.8335], ["O", 0.2249, 0.2167, 0.2335], ["O", 0.4812, 0.0328, 0.486], ["O", 0.4901, 0.9214, 0.8837], ["Ga", 0.482, 0.6351, 0.5165], ["O", 0.0612, 0.48, 0.629], ["Al", 0.4853, 0.8329, 0.7415], ["Al", 0.6913, 0.3726, 0.6673], ["O", 0.0293, 0.9203, 0.2667], ["O", 0.2697, 0.4025, 0.4075], ["Ga", 0.9966, 0.9247, 0.7743], ["O", 0.3248, 0.7832, 0.7094], ["O", 0.7894, 0.1124, 0.5139], ["O", 0.5028, 0.0283, 0.581], ["O", 0.7024, 0.4453, 0.7297], ["Ga", 0.6262, 0.4566, 0.4628], ["O", 0.9681, 0.7613, 0.5909], ["Ga", 0.9877, 0.3804, 0.7092], ["O", 0.0085, 0.5582, 0.7181], ["Al", 0.2732, 0.3898, 0.7299], ["Ga", 0.6138, 0.8483, 0.3187], ["O", 0.9421, 0.3042, 0.3495], ["O", 0.5237, 0.4657, 0.2339], ["O", 0.3561, 0.2287, 0.3112], ["O", 0.9233, 0.2062, 0.6754], ["O", 0.0638, 0.2816, 0.8543], ["O", 0.4043, 0.4293, 0.6829], ["O", 0.6016, 0.9424, 0.6817], ["O", 0.8275, 0.9804, 0.7532], ["O", 0.6105, 0.5342, 0.8142], ["O", 0.1913, 0.1762, 0.6213], ["Al", 0.2025, 0.2, 0.5546], ["O", 0.5963, 0.9996, 0.7734], ["Al", 0.9502, 0.0156, 0.3794], ["Al", 0.9104, 0.2726, 0.8349], ["O", 0.8065, 0.6859, 0.1995], ["O", 0.9258, 0.575, 0.3548], ["Ga", 0.3517, 0.2257, 0.6757], ["O", 0.3579, 0.048, 0.6646], ["O", 0.8871, 0.4073, 0.8604], ["O", 0.5175, 0.28, 0.4287], ["O", 0.3326, 0.4321, 0.7939], ["O", 0.8783, 0.2687, 0.7659], ["Ga", 0.7511, 0.2129, 0.3428], ["O", 0.5824, 0.8233, 0.5161], ["Al", 0.3361, 0.623, 0.3208], ["Ga", 0.956, 0.7055, 0.4143], ["O", 0.5182, 0.5482, 0.4599], ["O", 0.9834, 0.8695, 0.3795], ["Ga", 0.2247, 0.8728, 0.6894], ["Al", 0.6706, 0.6226, 0.2428], ["Al", 0.3744, 0.0392, 0.5392], ["Ga", 0.8806, 0.0069, 0.5087], ["O", 0.8905, 0.9491, 0.6516], ["Ga", 0.74, 0.8221, 0.7053], ["Ga", 0.5773, 0.3667, 0.7858], ["O", 0.8321, 0.8425, 0.538], ["Al", 0.8602, 0.2026, 0.4523], ["Al", 0.9637, 0.5891, 0.8596], ["O", 0.483, 0.514, 0.5685], ["Ga", 0.4351, 0.9724, 0.3131], ["O", 0.8982, 0.644, 0.8074], ["Al", 0.5368, 0.1316, 0.4305], ["H", 0.1765, 0.2052, 0.2012], ["H", 0.2477, 0.9017, 0.2528], ["H", 0.8959, 0.767, 0.2074], ["H", 0.5932, 0.7914, 0.225], ["H", 0.5408, 0.8735, 0.8928], ["H", 0.3427, 0.1982, 0.8911], ["H", 0.7214, 0.3201, 0.8448], ["H", 0.7728, 0.5657, 0.9225]]}, "definitions": "The barrier for holes is the channel's valence edge less the insulator's, and that for electrons is the insulator's conduction edge less the channel's. By our own rule, the glass's valence edge passes over one filled level for every 20 anions, which in oxides usually puts it 0.2 to 0.7 eV under the highest, and with nitrogen can put it further. Its conduction edge passes over up to as many empty levels that are spread over fewer than ten atoms.", "run_times": ["r²SCAN and HSE06 on the channel in our DFT code, 2 runs (3 to 12 atoms): 8 to 30 s each on 16 vCPUs (AMD EPYC, Intel Xeon).", "melt, quench and vibrations of the glass with PET-MAD, 6 runs (125 atoms): 1,431 to 3,516 s each on 4 vCPUs (AMD EPYC, Intel Xeon).", "r²SCAN relaxation of the glass in our DFT code, 6 runs (125 atoms): 185 to 654 s each on 16 vCPUs (AMD EPYC, Intel Xeon).", "levels of the glass in our DFT code, once with HSE06 and twice with dielectric-dependent PBE0, 6 runs (125 atoms): 289 to 630 s each on 16 vCPUs (AMD EPYC, Intel Xeon).", "melt and quench of the film with PET-MAD, 16 runs (147 atoms): 2,215 to 3,009 s each on 4 vCPUs (AMD EPYC).", "relaxation of the sheet on the film with PET-MAD and D3, 16 runs (183 atoms): 546 to 911 s each on 4 vCPUs (AMD EPYC).", "r²SCAN+rVV10 relaxation of the stack in our DFT code, 16 runs (183 atoms): 69 to 355 s each on 16 vCPUs (AMD EPYC, Intel Xeon)."]}